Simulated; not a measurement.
{"formula": "Ni3OF5", "space_group": "Amm2", "property": "magnetic ordering temperature, exchange couplings and magnons", "method": {"name": "r²SCAN+U (U = 2.4 eV on Ni) fit to collinear orders' energies, with a classical Monte Carlo", "program": "The DFT code and UppASD 6.0.2", "known_error": "On oxides and fluorides with a U it was mostly too low, and came within a quarter of the measured ordering temperature for 7 of 9 in our first test but only 1 of 11 in a second, where it gave 0.1 to 2 times the measured one, and it was far too high for a ferromagnetic iodide."}, "notes": ["These values belong to the calculated collinear order, which may well not be the real one, and another order would have others.", "The couplings are from the energies of collinear orders, with the relaxed crystal held. 23 runs were made, in cells of up to 36 atoms. The k-meshes have 24 to 48 points.", "The model leaves out anisotropy, which can hold a collinear order against a small gain.", "The Curie–Weiss temperature is much rougher than an ordering temperature, and can have the wrong sign where couplings compete.", "A coupling's neighbours are the number of such pairs that an atom of its first site has, on average.", "With a U the couplings and magnons may still be too strong. Classical spins order too low, which can hide that in the temperature.", "An element's sites are numbered as they come in the structure.", "The remaining notes are on the crystal's structure and ground state.", "In our tests on five chlorides and bromides, the gap in r²SCAN with a U was up to 1.5 eV too narrow. We have tested no fluoride, whose gap may be several eV too narrow.", "r²SCAN+U can choose the wrong magnetic order, or give one to a crystal that really has none."], "caution": "Some of these results are doubtful; see the notes after them.", "structure": {"cell": {"a": 9.164, "b": 6.65, "c": 6.508}, "sites": [["Ni", "2a", 0, 0, 0], ["Ni", "2b", 0.5, 0, 0.4969], ["Ni", "4c", 0.1712, 0, 0.4986], ["Ni", "4c", 0.3332, 0, 0.0178], ["O", "4c", 0.3336, 0, 0.3112], ["F", "2a", 0, 0, 0.3046], ["F", "2a", 0, 0, 0.6944], ["F", "4c", 0.3348, 0, 0.7095], ["F", "4e", 0.5, 0.1978, 0.0085], ["F", "8f", 0.1664, 0.1976, 0.0039]], "relaxed_in": "r²SCAN+U (U = 2.4 eV on Ni)", "starting_structure": "a calculated one from the Alexandria database"}, "values": {"neel_temperature_K": null, "mean_field_temperature_K": null, "curie_weiss_temperature_K": 132, "model_keeps_the_order": false, "magnon_bandwidth_meV": null, "mean_spins_with_what_they_induce_μB": {"Ni1": 1.9, "Ni2": 3.2, "Ni3": 2.4, "Ni4": 2.4}, "chief_couplings": [{"pair": "Ni2–Ni3", "distance_Å": 3.01, "neighbours": 2, "spins": "parallel", "J_meV": 24.0}, {"pair": "Ni3–Ni4", "distance_Å": 3.46, "neighbours": 1, "spins": "parallel", "J_meV": 29.3}, {"pair": "Ni3–Ni4", "distance_Å": 3.64, "neighbours": 2, "spins": "opposed", "J_meV": -3.6}, {"pair": "Ni3–Ni4", "distance_Å": 3.69, "neighbours": 1, "spins": "parallel", "J_meV": -3.3}, {"pair": "Ni2–Ni4", "distance_Å": 3.47, "neighbours": 2, "spins": "parallel", "J_meV": 23.7}, {"pair": "Ni2–Ni4", "distance_Å": 3.66, "neighbours": 4, "spins": "opposed", "J_meV": -5.0}, {"pair": "Ni2–Ni4", "distance_Å": 3.72, "neighbours": 2, "spins": "parallel", "J_meV": -3.5}, {"pair": "Ni1–Ni3", "distance_Å": 3.6, "neighbours": 2, "spins": "parallel", "J_meV": -2.5}, {"pair": "Ni1–Ni3", "distance_Å": 3.62, "neighbours": 2, "spins": "parallel", "J_meV": -2.2}, {"pair": "Ni1–Ni3", "distance_Å": 3.68, "neighbours": 4, "spins": "opposed", "J_meV": -3.6}]}, "ground_state": {"method": "r²SCAN+U", "program": "dft", "energy_above_hull_meV_per_atom": 68, "magnetic_order": "antiferromagnetic"}, "notes_on_the_results": {"notes": ["They are fitted to E = −Σ J e·e over pairs of unit vectors, so a positive J favours parallel spins. There are 16 couplings, out to 4.7 Å, which take in those of longer bonds. Of the couplings, 6 are too small to tell from none, and taken as none. The fit has no separate term for one bond within that reach, at 4.65 Å, so its coupling is either missing or taken in by others. The fit misses the energies by 0.63 meV per spin, where those energies span 45 meV per spin. So large a misfit could hide weak couplings that matter, so the results are rough.", "All of one atom's couplings add up to: Ni1 +5.05, Ni2 +108, Ni3 +59.6, Ni4 +63.3 meV. In such a sum each counts as positive where it favours this order. In the model, parallel spins lie 16 meV per spin above this order, with the structure held.", "Cooled in UppASD, the model ends in a spiral or canted state, 1.6 meV per spin below this order. That gain is 5.0% of the cooled state's energy. In that state the Ni3–Ni4 pairs at 3.69 Å that are parallel in this order have a mean cosine of −0.80, and the Ni2–Ni4 pairs at 3.72 Å that are parallel in this order have a mean cosine of −0.77.", "In a classical Monte Carlo (UppASD) the cooled state orders at 65 K, against 291 K in mean field. Since that state isn't the collinear order that was calculated, neither of its temperatures is given as a value. Many other orders have almost the same energy, and the order in which the simulated sample began may only be frozen in, so the Monte Carlo's figure is an upper bound.", "With the same couplings, quantum spins that all had one S would have mean-field and Curie–Weiss temperatures (S + 1)/S times as large as these classical ones. But the model's moments differ in size, and if the real spins do too, no such factor holds."]}, "run_times": {"this_property": ["r²SCAN+U single point, 16 runs (spin-polarised): from 14 s (18 atoms, 48 k-points) to 95 s (36 atoms, 24 k-points) on 4 vCPUs, summing to 9.7 min.", "r²SCAN+U single point, 7 runs (36 atoms, 24 k-points, spin-polarised): 22 to 35 s each on 16 vCPUs (Intel Xeon), summing to 3.2 min.", "UppASD, classical Heisenberg Monte Carlo temperature scan with the model's ground state (12 spins and 52 couplings per cell, supercells of some thousands of spins): 25 s on 16 vCPUs (AMD EPYC).", "Together these used 97 vCPU-minutes."]}}